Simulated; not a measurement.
{"formula": "Ca3Cu2Sn4", "space_group": "C2/m", "property": "orbital make-up of the electronic states", "method": {"name": "r²SCAN, with Löwdin's projections of the states", "program": "our DFT code", "known_error": "In our tests on 61 crystals, our DFT code and VASP agreed within 0.05 eV on a centre and 1 point on a share nine times in ten, but another choice of orbitals often changes a share by 10 to 60% of itself, and typically moves a centre by 0.1 eV, or by 0.3 for an early metal's d and 0.7 for a metal's p."}, "notes": ["Our DFT code projects the states on free atoms' orbitals, made orthogonal by Löwdin's method, and our own script averages over energy, so counts and shares are approximate.", "A shell's centre is the mean energy of the middle 80% of its filled states, over all its element's atoms, and its marks are the means around their 10% and 90% points. Its count includes its share of the bonds, so a formally empty shell has one too.", "Energies are from the Fermi level, and states are counted down to −12 eV, or −17 for Sn 5s and Sn 5p. A shell may have gaps between its marks, so its centre is a mean and needn't be a level. Weight in a distant band can pull a mark far out, and the centre too.", "Densities of states are of both spins, and are converged to about 5%, except beside narrow peaks and in dips. Those at the Fermi level are averaged over about 0.1 eV, so beside a steep edge they take in its tail.", "The rest of the states lies in shells that aren't named, such as most elements' outer s, or in no orbital, as between the atoms. Most metals' empty p shells aren't projected on, so their neighbours' counts and shares take in part of that weight.", "The empty d shell of Ca is projected on for the shares, and not for the counts.", "The d shell of Ca is wide enough to take in part of the neighbours' states, so its weight at the Fermi level can be too high.", "These states are calculated without spin–orbit coupling, which would split Sn 5p."], "structure": {"cell": {"a": 11.62, "b": 4.478, "c": 8.638, "beta": 101.87}, "sites": [["Ca", "2a", 0, 0, 0], ["Ca", "4i", 0.381, 0, 0.3036], ["Cu", "4i", 0.2908, 0, 0.6049], ["Sn", "4i", 0.089, 0, 0.3946], ["Sn", "4i", 0.294, 0, 0.916]], "relaxed_in": "r²SCAN", "starting_structure": "a calculated one from the Alexandria database"}, "values": {"filled_shells": {"Cu 3d": {"electrons_per_atom": 9.8, "centre_eV": -3.09, "lower_mark_eV": -3.7, "upper_mark_eV": -2.3}, "Sn 5s": {"electrons_per_atom": 1.6, "centre_eV": -7.21, "lower_mark_eV": -9.1, "upper_mark_eV": -2.7}, "Sn 5p": {"electrons_per_atom": 3.4, "centre_eV": -2.22, "lower_mark_eV": -5.2, "upper_mark_eV": -0.5}}, "states_at_the_fermi_level_per_eV_per_atom": 0.35, "mean_states_per_eV_per_atom_in_ranges_from_the_fermi_level": {"−1.5 to 0 eV": 0.54, "−0.3 to 0 eV": 0.4, "0 to 0.3 eV": 0.33, "0 to 1.5 eV": 0.27}, "shares_at_the_fermi_level_percent": {"Sn 5p": 56, "Ca 3d": 26, "Cu 3d": 8, "Sn 5s": 4, "the rest": 7}, "states_at_the_fermi_level_per_eV_per_atom_of_its_element": {"Ca 3d": 0.27, "Cu 3d": 0.12, "Sn 5s": 0.029, "Sn 5p": 0.44}}, "ground_state": {"method": "r²SCAN", "program": "our DFT code", "energy_above_hull_meV_per_atom": 11, "magnetic_order": "none"}, "notes_on_the_results": {"notes": ["Within 1.5 eV of the Fermi level the density of states, per eV and atom and averaged over about 0.1 eV, is highest (0.67) at −0.55 eV. Within 1.5 eV of the Fermi level it is lowest (0.21) at +0.80 eV."]}, "run_times": {"this_property": ["Our DFT code, r²SCAN single point with density of states, 2 runs (9 atoms, 405 k-points, 2,048-point k-mesh for the density of states): 48 to 53 s each on 16 vCPUs (AMD EPYC).", "Of these, the runs added for the analysis of the shells (methods run: r²SCAN) used 13 vCPU-minutes.", "Of these, the runs added for the analysis of the Fermi level (methods run: r²SCAN) used 14 vCPU-minutes.", "A calculation may also rest on runs that weren't added for it."]}}